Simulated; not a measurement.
{"formula": "Ac2AuAs2O", "space_group": "C2/m", "property": "relaxed structure and formation energy", "method": {"name": "r²SCAN", "program": "dft", "known_error": "On compounds other than oxides and halides in our tests, it missed measured formation enthalpies by 0.06 eV per atom and volumes by 1.6% on average."}, "notes": ["A learned potential took the relaxation's first steps, and DFT finished it. No distortion of lower symmetry was looked for, except any that an order of spins or orbitals brings, so the crystal may be unstable against one.", "The values with spin–orbit coupling rest on a further run, with no atom moved. All the others leave it out.", "The hull is built from a list of measured and predicted phases of these elements, in the same method. Most of those were relaxed by a learned potential and then loosely by DFT, which in a few left the potential's cell as it was.", "In our tests the cohesive energies of 22 transition metals missed by 0.4 eV per atom on average, and a compound carries its elements' errors in proportion.", "A label such as Ac1 counts that element's sites, in the structure's order.", "The formation energy is relative to fcc Ac, fcc Au, black As (not its usual form) and O₂ molecules.", "Our list of phases has no other structure of this formula, so none was compared.", "Actinium has no stable isotope, so this crystal is radioactive."], "caution": "Some of these results are doubtful; see the notes after them.", "structure": {"cell": {"a": 16.223, "b": 4.483, "c": 10.655, "beta": 130.94}, "sites": [["Ac", "4i", 0.133, 0, 0.3142], ["Ac", "4i", 0.1762, 0, 0.7375], ["Au", "4i", 0.4131, 0, 0.1258], ["As", "4i", 0.1439, 0, 0.0227], ["As", "4i", 0.4497, 0, 0.5497], ["O", "4i", 0.2756, 0, 0.6281]], "relaxed_in": "r²SCAN", "before_relaxation": {"source": "a guess, made by putting other elements into another crystal's structure, and relaxing or resizing it with learned potentials", "space_group": "C2/m", "cell": {"a": 16.237, "b": 4.464, "c": 10.664, "beta": 130.91}, "sites": [["Ac", "4i", 0.1342, 0, 0.3153], ["Ac", "4i", 0.1744, 0, 0.7395], ["Au", "4i", 0.4126, 0, 0.1274], ["As", "4i", 0.1425, 0, 0.0235], ["As", "4i", 0.449, 0, 0.5498], ["O", "4i", 0.2729, 0, 0.6277]]}}, "values": {"formation_energy_eV_per_atom": -1.904, "energy_above_hull_meV_per_atom": 0, "cohesive_energy_eV_per_atom": 5.08, "band_gap_eV": 0.18, "gap_is_direct": false, "least_direct_gap_eV": 0.34, "density_g_per_cm3": 9.27, "volume_Å3_per_atom": 24.39, "magnetic_order": "none", "formation_energy_with_spin_orbit_eV_per_atom": -1.903, "band_gap_with_spin_orbit_eV": 0.21, "least_direct_gap_with_spin_orbit_eV": 0.37, "dimensions_of_bonding": 3, "is_polar": false, "nearest_neighbours_Å": {"As–As": 2.46, "Ac–O": 2.53, "Au–As": 2.54}, "neighbours": {"Ac1": "3 O at 2.53 Å, 4 As (1 at 3.23, 2 at 3.39 and 1 at 3.45 Å) and 2 Au at 3.52 Å [1 more As at 3.98 Å]", "Ac2": "1 O at 2.53 Å, 7 As at 3.21 to 3.59 Å and 3 Au (1 at 3.32 and 2 at 3.47 Å)", "Au": "3 As (2 at 2.54 and 1 at 2.61 Å) and 5 Ac (1 at 3.32, 2 at 3.47 and 2 at 3.52 Å) [AuAs₃ trigonal plane]", "As1": "2 Au at 2.54 Å (124° apart) and 5 Ac at 3.21 to 3.45 Å", "As2": "1 As at 2.46 Å, 1 Au at 2.61 Å (As–As–Au 110°) and 6 Ac (2 at 3.22, 2 at 3.39 and 2 at 3.59 Å)", "O": "4 Ac at 2.53 Å"}, "shortest_distances_of_other_pairs_Å": {"Ac–Ac": 3.93}, "lowest_mixture_of_other_formulas": [{"formula": "AcAsO", "space_group": "Cmcm", "share_of_atoms": 0.5, "formation_energy_eV_per_atom": -2.518, "structure_is_from": "Alexandria"}, {"formula": "AcAs", "space_group": "Fm-3m", "share_of_atoms": 0.191, "formation_energy_eV_per_atom": -1.782, "structure_is_by_analogy": true}, {"formula": "AcAu6", "space_group": "C2/c", "share_of_atoms": 0.167, "formation_energy_eV_per_atom": -0.486, "structure_is_by_analogy": true}, {"formula": "Ac2AuAs3", "space_group": "Pnma", "share_of_atoms": 0.143, "formation_energy_eV_per_atom": -1.224, "structure_is_by_analogy": true}], "energy_above_that_mixture_meV_per_atom": -50}, "notes_on_the_results": {"notes": ["With a gap as narrow as this crystal's, r²SCAN can put the wrong valley lowest, as it does in Ge.", "Through its 4 As and 3 O, Ac1 shares faces with 2 Ac, edges with 7 Ac and 2 Au, and corners with 7 Ac and 2 Au. Through its 7 As and 1 O, Ac2 shares faces with 5 Ac, edges with 6 Ac and 3 Au, and corners with 7 Ac and 4 Au. Through its 3 As, Au shares edges with 5 Ac, and corners with 6 Ac and 2 Au (Au–As–Au 124°).", "The relaxed crystal is itself among the listed phases, one built by analogy with a form of La₂AuP₂O.", "No moments survive from a start with parallel spins.", "The band gap is indirect, from Γ to a point near k = (0.63, 0, −0.42). At their nearest, the two edges' k-points lie 0.27 Å⁻¹ apart. The least direct gap lies at a point near k = (0.43, 0, −0.29). Here k is in the reciprocal axes of the conventional cell.", "Spin–orbit coupling changes the gap by at most a third, and on average narrows the direct gaps by under a third of the least one, so the bands are taken not to be inverted by it.", "In r²SCAN, a gap as narrow as this crystal's is often half the real one, or less."]}, "run_times": {"relaxation_and_ground_state": ["The learned potential PET-MAD, first guess at the structure, which DFT may not use (12 atoms): 12 s on 4 vCPUs (Intel Xeon).", "r²SCAN single point, 5 runs (12 atoms): from 23 s (40 k-points, light settings) to 93 s (135 k-points) on 4 vCPUs (Intel Xeon), summing to 4.8 min.", "r²SCAN single point (12 atoms, 192 k-points): 25 s on 16 vCPUs (Intel Xeon).", "r²SCAN relaxation (12 atoms, 81 k-points, 9 steps): 73 s on 16 vCPUs (Intel Xeon).", "r²SCAN single point with band energies (12 atoms, 81 k-points, bands at 139 k-points): 31 s on 16 vCPUs (Intel Xeon).", "r²SCAN single point with band energies, 4 runs (12 atoms, 81 k-points): from 57 s to 70 s (both of those: bands at 15 k-points) on 4 vCPUs (Intel Xeon), summing to 4.3 min.", "r²SCAN+SOC single point with band energies, 2 runs (12 atoms, 40 k-points): 81 s (bands at 14 k-points) and 11 min (with a search for the band edges over many further k-points) on 16 vCPUs (Intel Xeon).", "Together these used 4.4 vCPU-hours."]}}